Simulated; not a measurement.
{"material": "amorphous Sc₀.₇Ge₀.₃O₁.₆₅ on GaN", "family": "amorphous insulators on GaN and silicon carbide", "design": {"channel": "GaN", "host": "Sc", "guest": "Ge", "share": 0.3, "nitrogen": 0}, "what": "one periodic stack of amorphous Sc₀.₇Ge₀.₃O₁.₆₅ and GaN(0001), with two interfaces", "formula": "Ga120Sc30Ge13H18N120O80", "method": "Quenched from the melt with the learned potential PET-MAD, and partly relaxed in r²SCAN with the channel's inner planes held. The barriers use this stack's line-up, HSE06 edges for the channel, and dielectric-dependent PBE0 edges for the vibrating glass. The channel is two mirrored halves, whose backs are capped with hydrogen and face each other across a gap.", "check_against_measurements": {"summary": "Barriers for holes were compared with 18 photoemission values from three groups, mostly of simple oxides on GaN. A change of insulator within one group's values was 0.63 eV off, against 1.03 eV for predicting no change, but among the metal oxides alone it was hardly better than predicting no change. Barriers for electrons failed the same check (1.6 eV off, no better than no change), and oxynitrides, the interface's own dipole and the other properties are unchecked.", "properties": {"barrier for holes": {"bar": "missed, with an error in a change of 0.63 eV, where 0.5 was allowed and predicting no change gives 1.03", "least_change_taken_as_resolved": "0.65 eV"}}, "failed": {"barrier for electrons": "an error in a change of 1.63 eV, against a bar of 0.50 and 1.60 for predicting no change"}}, "known_limit": "Against 12 measured cases on GaN and SiC, ten of this method's conduction edges were within about 0.8 eV, as often high as low. MgO's was about 3 eV too low, and that of an oxide of Al and Ti 1.5 eV too high. So a change in the barrier for electrons between insulators was no better than predicting none.", "caveats": ["By our own rule, a cell is partly crystallised if its cations' strongest Bragg peak is over half a perfect crystal's. Glassy ones have 0.15 to 0.4 of it, and some lie between.", "The hybrid's gaps of these glasses can miss those of real films by about 2 eV either way. Silica's is 9.9 eV against a measured 8.9 (Afanas'ev and Stesmans, 2000), and MgO's barriers on GaN are 2.3 eV for holes and 0.1 for electrons, against a measured 1.2 and 2.8 (Supardan and colleagues, 2019)."], "quench_ps": 14.1, "partly_crystallised": false, "strongest_bragg_peak_of_the_cations": 0.274, "barriers_ev": {"electrons": 2.269, "holes": 0.559}, "r2scan_gap_at_one_k_point_ev": 2.202, "largest_force_left_ev_angstrom": 1.063, "structure_from_learned_potential": {"lattice_angstrom": [[9.567, 5.524, 0.0], [-9.567, 5.524, 0.0], [0.0, 0.0, 46.246]], "sites_fractional": [["Ga", 0.0056, 0.5003, 0.6059], ["Ga", 0.1698, 0.8349, 0.6063], ["Ga", 0.005, 0.9989, 0.6068], ["Ga", 0.1689, 0.3347, 0.6055], ["Ga", 0.3404, 0.6647, 0.6089], ["Ga", 0.3411, 0.1688, 0.6071], ["Ga", 0.5044, 0.4981, 0.6051], ["Ga", 0.6719, 0.8347, 0.6073], ["Ga", 0.5028, 0.9998, 0.6072], ["Ga", 0.6695, 0.3329, 0.6061], ["Ga", 0.8419, 0.6689, 0.6053], ["Ga", 0.8377, 0.1667, 0.6047], ["N", 0.1739, 0.668, 0.5942], ["N", 0.3375, 0.0002, 0.5928], ["N", 0.1717, 0.1676, 0.5938], ["N", 0.3376, 0.4995, 0.5926], ["N", 0.504, 0.8334, 0.5935], ["N", 0.5049, 0.3334, 0.5916], ["N", 0.6721, 0.6678, 0.5933], ["N", 0.8379, 0.9999, 0.5928], ["N", 0.6694, 0.1656, 0.593], ["N", 0.8377, 0.4997, 0.5928], ["N", 0.0048, 0.8345, 0.5916], ["N", 0.0026, 0.3334, 0.5916], ["Ga", 0.1683, 0.6672, 0.5512], ["Ga", 0.334, 0.0002, 0.5507], ["Ga", 0.1676, 0.1667, 0.551], ["Ga", 0.3338, 0.5004, 0.5505], ["Ga", 0.5003, 0.8331, 0.5512], ["Ga", 0.5003, 0.333, 0.55], ["Ga", 0.6674, 0.6672, 0.5506], ["Ga", 0.8337, 0.9994, 0.5505], ["Ga", 0.6665, 0.1662, 0.5505], ["Ga", 0.8337, 0.4997, 0.5504], ["Ga", 0.0009, 0.8338, 0.55], ["Ga", 0.0004, 0.3334, 0.5499], ["N", 0.0, 0.5, 0.5367], ["N", 0.1667, 0.8333, 0.5367], ["N", 0.0, 0.0, 0.5367], ["N", 0.1667, 0.3333, 0.5367], ["N", 0.3333, 0.6667, 0.5367], ["N", 0.3333, 0.1667, 0.5367], ["N", 0.5, 0.5, 0.5367], ["N", 0.6667, 0.8333, 0.5367], ["N", 0.5, 0.0, 0.5367], ["N", 0.6667, 0.3333, 0.5367], ["N", 0.8333, 0.6667, 0.5367], ["N", 0.8333, 0.1667, 0.5367], ["Ga", 0.0, 0.5, 0.4944], ["Ga", 0.1667, 0.8333, 0.4944], ["Ga", 0.0, 0.0, 0.4944], ["Ga", 0.1667, 0.3333, 0.4944], ["Ga", 0.3333, 0.6667, 0.4944], ["Ga", 0.3333, 0.1667, 0.4944], ["Ga", 0.5, 0.5, 0.4944], ["Ga", 0.6667, 0.8333, 0.4944], ["Ga", 0.5, 0.0, 0.4944], ["Ga", 0.6667, 0.3333, 0.4944], ["Ga", 0.8333, 0.6667, 0.4944], ["Ga", 0.8333, 0.1667, 0.4944], ["N", 0.1667, 0.6667, 0.4805], ["N", 0.3333, 1.0, 0.4805], ["N", 0.1667, 0.1667, 0.4805], ["N", 0.3333, 0.5, 0.4805], ["N", 0.5, 0.8333, 0.4805], ["N", 0.5, 0.3333, 0.4805], ["N", 0.6667, 0.6667, 0.4805], ["N", 0.8333, 1.0, 0.4805], ["N", 0.6667, 0.1667, 0.4805], ["N", 0.8333, 0.5, 0.4805], ["N", 0.0, 0.8333, 0.4805], ["N", 1.0, 0.3333, 0.4805], ["Ga", 0.1667, 0.6667, 0.4382], ["Ga", 0.3333, 1.0, 0.4382], ["Ga", 0.1667, 0.1667, 0.4382], ["Ga", 0.3333, 0.5, 0.4382], ["Ga", 0.5, 0.8333, 0.4382], ["Ga", 0.5, 0.3333, 0.4382], ["Ga", 0.6667, 0.6667, 0.4382], ["Ga", 0.8333, 1.0, 0.4382], ["Ga", 0.6667, 0.1667, 0.4382], ["Ga", 0.8333, 0.5, 0.4382], ["Ga", 0.0, 0.8333, 0.4382], ["Ga", 1.0, 0.3333, 0.4382], ["N", 0.0, 0.5, 0.4244], ["N", 0.1667, 0.8333, 0.4244], ["N", 0.0, 0.0, 0.4244], ["N", 0.1667, 0.3333, 0.4244], ["N", 0.3333, 0.6667, 0.4244], ["N", 0.3333, 0.1667, 0.4244], ["N", 0.5, 0.5, 0.4244], ["N", 0.6667, 0.8333, 0.4244], ["N", 0.5, 0.0, 0.4244], ["N", 0.6667, 0.3333, 0.4244], ["N", 0.8333, 0.6667, 0.4244], ["N", 0.8333, 0.1667, 0.4244], ["Ga", 0.0, 0.5, 0.3821], ["Ga", 0.1667, 0.8333, 0.3821], ["Ga", 0.0, 0.0, 0.3821], ["Ga", 0.1667, 0.3333, 0.3821], ["Ga", 0.3333, 0.6667, 0.3821], ["Ga", 0.3333, 0.1667, 0.3821], ["Ga", 0.5, 0.5, 0.3821], ["Ga", 0.6667, 0.8333, 0.3821], ["Ga", 0.5, 0.0, 0.3821], ["Ga", 0.6667, 0.3333, 0.3821], ["Ga", 0.8333, 0.6667, 0.3821], ["Ga", 0.8333, 0.1667, 0.3821], ["N", 0.1667, 0.6667, 0.3682], ["N", 0.3333, 1.0, 0.3682], ["N", 0.1667, 0.1667, 0.3682], ["N", 0.3333, 0.5, 0.3682], ["N", 0.5, 0.8333, 0.3682], ["N", 0.5, 0.3333, 0.3682], ["N", 0.6667, 0.6667, 0.3682], ["N", 0.8333, 1.0, 0.3682], ["N", 0.6667, 0.1667, 0.3682], ["N", 0.8333, 0.5, 0.3682], ["N", 0.0, 0.8333, 0.3682], ["N", 1.0, 0.3333, 0.3682], ["H", 0.3333, 1.0, 0.3462], ["H", 0.1667, 0.1667, 0.3462], ["H", 0.3333, 0.5, 0.3462], ["H", 0.5, 0.8333, 0.3462], ["H", 0.6667, 0.6667, 0.3462], ["H", 0.6667, 0.1667, 0.3462], ["H", 0.8333, 0.5, 0.3462], ["H", 0.0, 0.8333, 0.3462], ["H", 1.0, 0.3333, 0.3462], ["Ga", 0.9928, 0.4929, 0.9965], ["Ga", 0.1601, 0.8276, 0.0068], ["Ga", 0.9967, 0.0007, 0.9989], ["Ga", 0.1621, 0.3335, 0.9996], ["Ga", 0.3339, 0.6642, 0.9992], ["Ga", 0.3271, 0.1666, 1.0], ["Ga", 0.4947, 0.4939, 0.0005], ["Ga", 0.6666, 0.8283, 0.0027], ["Ga", 0.5006, 0.9988, 0.0072], ["Ga", 0.6631, 0.3312, 0.9988], ["Ga", 0.8292, 0.6619, 0.9996], ["Ga", 0.8283, 0.1628, 0.9981], ["N", 0.1627, 0.6611, 0.0124], ["N", 0.3299, 0.9976, 0.0127], ["N", 0.1615, 0.166, 0.0142], ["N", 0.3305, 0.4988, 0.0144], ["N", 0.4971, 0.8304, 0.0146], ["N", 0.4962, 0.3282, 0.0139], ["N", 0.6628, 0.6581, 0.0146], ["N", 0.8309, 0.9993, 0.0144], ["N", 0.6646, 0.1655, 0.0146], ["N", 0.8323, 0.4966, 0.0134], ["N", 0.9966, 0.8329, 0.014], ["N", 0.9946, 0.33, 0.0129], ["Ga", 0.1656, 0.663, 0.0562], ["Ga", 0.3331, 0.0016, 0.0575], ["Ga", 0.1654, 0.1669, 0.056], ["Ga", 0.333, 0.4991, 0.0562], ["Ga", 0.4997, 0.8313, 0.0572], ["Ga", 0.5005, 0.3333, 0.0559], ["Ga", 0.6662, 0.6646, 0.0565], ["Ga", 0.8339, 0.0012, 0.0561], ["Ga", 0.6692, 0.169, 0.0568], ["Ga", 0.8339, 0.4995, 0.0554], ["Ga", 0.9972, 0.8336, 0.0567], ["Ga", 0.9993, 0.3329, 0.0553], ["N", 0.0, 0.5, 0.07], ["N", 0.1667, 0.8333, 0.07], ["N", 0.0, 0.0, 0.07], ["N", 0.1667, 0.3333, 0.07], ["N", 0.3333, 0.6667, 0.07], ["N", 0.3333, 0.1667, 0.07], ["N", 0.5, 0.5, 0.07], ["N", 0.6667, 0.8333, 0.07], ["N", 0.5, 0.0, 0.07], ["N", 0.6667, 0.3333, 0.07], ["N", 0.8333, 0.6667, 0.07], ["N", 0.8333, 0.1667, 0.07], ["Ga", 0.0, 0.5, 0.1123], ["Ga", 0.1667, 0.8333, 0.1123], ["Ga", 0.0, 0.0, 0.1123], ["Ga", 0.1667, 0.3333, 0.1123], ["Ga", 0.3333, 0.6667, 0.1123], ["Ga", 0.3333, 0.1667, 0.1123], ["Ga", 0.5, 0.5, 0.1123], ["Ga", 0.6667, 0.8333, 0.1123], ["Ga", 0.5, 0.0, 0.1123], ["Ga", 0.6667, 0.3333, 0.1123], ["Ga", 0.8333, 0.6667, 0.1123], ["Ga", 0.8333, 0.1667, 0.1123], ["N", 0.1667, 0.6667, 0.1262], ["N", 0.3333, 1.0, 0.1262], ["N", 0.1667, 0.1667, 0.1262], ["N", 0.3333, 0.5, 0.1262], ["N", 0.5, 0.8333, 0.1262], ["N", 0.5, 0.3333, 0.1262], ["N", 0.6667, 0.6667, 0.1262], ["N", 0.8333, 1.0, 0.1262], ["N", 0.6667, 0.1667, 0.1262], ["N", 0.8333, 0.5, 0.1262], ["N", 0.0, 0.8333, 0.1262], ["N", 1.0, 0.3333, 0.1262], ["Ga", 0.1667, 0.6667, 0.1685], ["Ga", 0.3333, 1.0, 0.1685], ["Ga", 0.1667, 0.1667, 0.1685], ["Ga", 0.3333, 0.5, 0.1685], ["Ga", 0.5, 0.8333, 0.1685], ["Ga", 0.5, 0.3333, 0.1685], ["Ga", 0.6667, 0.6667, 0.1685], ["Ga", 0.8333, 1.0, 0.1685], ["Ga", 0.6667, 0.1667, 0.1685], ["Ga", 0.8333, 0.5, 0.1685], ["Ga", 0.0, 0.8333, 0.1685], ["Ga", 1.0, 0.3333, 0.1685], ["N", 0.0, 0.5, 0.1823], ["N", 0.1667, 0.8333, 0.1823], ["N", 0.0, 0.0, 0.1823], ["N", 0.1667, 0.3333, 0.1823], ["N", 0.3333, 0.6667, 0.1823], ["N", 0.3333, 0.1667, 0.1823], ["N", 0.5, 0.5, 0.1823], ["N", 0.6667, 0.8333, 0.1823], ["N", 0.5, 0.0, 0.1823], ["N", 0.6667, 0.3333, 0.1823], ["N", 0.8333, 0.6667, 0.1823], ["N", 0.8333, 0.1667, 0.1823], ["Ga", 0.0, 0.5, 0.2246], ["Ga", 0.1667, 0.8333, 0.2246], ["Ga", 0.0, 0.0, 0.2246], ["Ga", 0.1667, 0.3333, 0.2246], ["Ga", 0.3333, 0.6667, 0.2246], ["Ga", 0.3333, 0.1667, 0.2246], ["Ga", 0.5, 0.5, 0.2246], ["Ga", 0.6667, 0.8333, 0.2246], ["Ga", 0.5, 0.0, 0.2246], ["Ga", 0.6667, 0.3333, 0.2246], ["Ga", 0.8333, 0.6667, 0.2246], ["Ga", 0.8333, 0.1667, 0.2246], ["N", 0.1667, 0.6667, 0.2385], ["N", 0.3333, 1.0, 0.2385], ["N", 0.1667, 0.1667, 0.2385], ["N", 0.3333, 0.5, 0.2385], ["N", 0.5, 0.8333, 0.2385], ["N", 0.5, 0.3333, 0.2385], ["N", 0.6667, 0.6667, 0.2385], ["N", 0.8333, 1.0, 0.2385], ["N", 0.6667, 0.1667, 0.2385], ["N", 0.8333, 0.5, 0.2385], ["N", 0.0, 0.8333, 0.2385], ["N", 1.0, 0.3333, 0.2385], ["H", 0.3333, 1.0, 0.2605], ["H", 0.1667, 0.1667, 0.2605], ["H", 0.3333, 0.5, 0.2605], ["H", 0.5, 0.8333, 0.2605], ["H", 0.6667, 0.6667, 0.2605], ["H", 0.6667, 0.1667, 0.2605], ["H", 0.8333, 0.5, 0.2605], ["H", 0.0, 0.8333, 0.2605], ["H", 1.0, 0.3333, 0.2605], ["O", 0.8518, 0.1749, 0.6457], ["Sc", 0.0804, 0.4213, 0.8357], ["O", 0.8125, 0.4256, 0.769], ["Sc", 0.3316, 0.4746, 0.6717], ["O", 0.8392, 0.155, 0.7894], ["O", 0.7797, 0.4208, 0.8514], ["Sc", 0.6759, 0.1697, 0.6744], ["Sc", 0.7975, 0.9825, 0.9396], ["O", 0.4524, 0.4306, 0.7452], ["Sc", 0.4131, 0.2292, 0.7281], ["Sc", 0.0681, 0.8785, 0.7309], ["O", 0.0021, 0.4753, 0.9566], ["Ge", 0.8125, 0.6534, 0.9256], ["Ge", 0.0622, 0.3617, 0.725], ["O", 0.7863, 0.2174, 0.8953], ["O", 0.5027, 0.4159, 0.8014], ["O", 0.8906, 0.8262, 0.9114], ["Sc", 0.7313, 0.8048, 0.8797], ["Sc", 0.271, 0.6904, 0.7258], ["Sc", 0.4822, 0.7801, 0.7812], ["O", 0.3782, 0.1784, 0.646], ["O", 0.6931, 0.6597, 0.7481], ["O", 0.897, 0.2326, 0.7389], ["Ge", 0.916, 0.173, 0.8801], ["O", 0.1643, 0.3065, 0.8206], ["Sc", 0.6429, 0.4617, 0.7713], ["O", 0.4709, 0.4751, 0.9599], ["O", 0.1554, 0.9794, 0.6924], ["O", 0.681, 0.8347, 0.6477], ["Sc", 0.5251, 0.6745, 0.9355], ["O", 0.5535, 0.0071, 0.7671], ["Sc", 0.8323, 0.8081, 0.7791], ["O", 0.9811, 0.9987, 0.96], ["Ge", 0.7132, 0.2387, 0.8597], ["O", 0.412, 0.5961, 0.799], ["O", 0.8623, 0.3445, 0.6881], ["O", 0.675, 0.4889, 0.6868], ["O", 0.0026, 0.7107, 0.6951], ["O", 0.3547, 0.8386, 0.6954], ["O", 0.6139, 0.0865, 0.8374], ["O", 0.5114, 0.4843, 0.6453], ["O", 0.236, 0.1095, 0.8462], ["O", 0.341, 0.8813, 0.8656], ["O", 0.6684, 0.3174, 0.9604], ["O", 0.4457, 0.6893, 0.742], ["Sc", 0.5692, 0.5966, 0.8272], ["Sc", 0.8708, 0.5258, 0.6759], ["Ge", 0.177, 0.8089, 0.8848], ["O", 0.3549, 0.015, 0.8043], ["O", 0.9683, 0.0119, 0.808], ["O", 0.08, 0.3303, 0.8779], ["Sc", 0.7632, 0.0276, 0.8223], ["O", 0.684, 0.0056, 0.6903], ["Ge", 0.5174, 0.3344, 0.667], ["O", 0.3879, 0.3384, 0.691], ["O", 0.5076, 0.1831, 0.6922], ["O", 0.8778, 0.2429, 0.8448], ["O", 0.0242, 0.5482, 0.8083], ["O", 0.5625, 0.7516, 0.8535], ["O", 0.1851, 0.3588, 0.9594], ["O", 0.0449, 0.7353, 0.8596], ["Ge", 0.5336, 0.602, 0.7307], ["Sc", 0.7321, 0.2089, 0.7621], ["O", 0.2113, 0.1728, 0.782], ["O", 0.2621, 0.5561, 0.8533], ["Sc", 0.4051, 0.0684, 0.845], ["O", 0.8109, 0.5042, 0.9108], ["O", 0.0754, 0.5314, 0.743], ["O", 0.6666, 0.8109, 0.9641], ["O", 0.9935, 0.9805, 0.6464], ["Ge", 0.1481, 0.1298, 0.8178], ["O", 0.2976, 0.1683, 0.961], ["Sc", 0.3303, 0.9944, 0.673], ["O", 0.182, 0.9347, 0.9076], ["Sc", 0.3907, 0.7223, 0.8745], ["O", 0.2918, 0.0184, 0.7421], ["O", 0.5656, 0.2613, 0.7531], ["O", 0.2718, 0.266, 0.911], ["Sc", 0.8605, 0.0131, 0.6758], ["O", 0.4733, 0.4519, 0.8597], ["O", 0.3478, 0.6717, 0.9599], ["Ge", 0.318, 0.3249, 0.9462], ["O", 0.5242, 0.6423, 0.6937], ["O", 0.5049, 0.996, 0.648], ["O", 0.8656, 0.6791, 0.6459], ["O", 0.8602, 0.6654, 0.9615], ["O", 0.682, 0.8459, 0.7954], ["Sc", 0.3243, 0.3938, 0.7844], ["O", 0.8361, 0.0046, 0.8619], ["Sc", 0.5095, 0.8352, 0.6716], ["Sc", 0.8887, 0.6121, 0.8354], ["O", 0.7726, 0.632, 0.8018], ["O", 0.1637, 0.8583, 0.6458], ["O", 0.8019, 0.1492, 0.9588], ["O", 0.157, 0.3592, 0.6452], ["O", 0.998, 0.7272, 0.7626], ["O", 0.375, 0.6575, 0.6478], ["O", 0.5534, 0.2333, 0.8724], ["Sc", 0.9978, 0.1411, 0.7681], ["O", 0.9546, 0.1003, 0.911], ["O", 0.628, 0.8496, 0.9109], ["O", 0.0195, 0.233, 0.6918], ["O", 0.1998, 0.4965, 0.7017], ["O", 0.2005, 0.6835, 0.9043], ["O", 0.7426, 0.6448, 0.8573], ["Sc", 0.637, 0.4531, 0.8788], ["O", 0.3021, 0.7903, 0.7651], ["O", 0.9978, 0.4829, 0.646], ["O", 0.9584, 0.9581, 0.7489], ["O", 0.1577, 0.3304, 0.7517], ["O", 0.6396, 0.6024, 0.9126], ["O", 0.8601, 0.8383, 0.6894], ["Ge", 0.3789, 0.9769, 0.7696], ["Sc", 0.1922, 0.5498, 0.9337], ["Sc", 0.8129, 0.3392, 0.9355], ["O", 0.665, 0.3278, 0.6464], ["Ge", 0.0163, 0.848, 0.6683], ["O", 0.3557, 0.5608, 0.9078], ["Sc", 0.2921, 0.4024, 0.8772], ["Ge", 0.9859, 0.5648, 0.7717], ["Sc", 0.09, 0.0307, 0.9226], ["Sc", 0.6936, 0.6704, 0.669], ["Ge", 0.994, 0.332, 0.6633]]}, "structure_after_r2scan": {"lattice_angstrom": [[9.567, 5.524, 0.0], [-9.567, 5.524, 0.0], [0.0, 0.0, 46.246]], "sites_fractional": [["Ga", 0.0052, 0.502, 0.6057], ["Ga", 0.1693, 0.8372, 0.6068], ["Ga", 0.0046, 0.9999, 0.6073], ["Ga", 0.1687, 0.3368, 0.606], ["Ga", 0.3405, 0.6672, 0.6089], ["Ga", 0.3408, 0.1708, 0.6071], ["Ga", 0.504, 0.5003, 0.605], ["Ga", 0.6717, 0.8366, 0.6074], ["Ga", 0.5028, 0.0019, 0.6073], ["Ga", 0.6696, 0.3354, 0.606], ["Ga", 0.8408, 0.6705, 0.6054], ["Ga", 0.8383, 0.1686, 0.6049], ["N", 0.1739, 0.6704, 0.5942], ["N", 0.3375, 0.0022, 0.5929], ["N", 0.1712, 0.1694, 0.594], ["N", 0.337, 0.5013, 0.5926], ["N", 0.5043, 0.8357, 0.5935], ["N", 0.5049, 0.3354, 0.5916], ["N", 0.6717, 0.6698, 0.593], ["N", 0.8383, 0.0017, 0.5929], ["N", 0.67, 0.1678, 0.5931], ["N", 0.8377, 0.5018, 0.5926], ["N", 0.0046, 0.8361, 0.5918], ["N", 0.0029, 0.3352, 0.5916], ["Ga", 0.1684, 0.6678, 0.5513], ["Ga", 0.334, 0.0003, 0.5509], ["Ga", 0.1673, 0.1669, 0.5512], ["Ga", 0.3337, 0.5006, 0.5506], ["Ga", 0.5004, 0.8335, 0.5512], ["Ga", 0.5003, 0.3333, 0.5501], ["Ga", 0.6674, 0.6675, 0.5507], ["Ga", 0.8339, 0.9997, 0.5507], ["Ga", 0.6665, 0.1664, 0.5507], ["Ga", 0.8337, 0.5002, 0.5505], ["Ga", 0.0008, 0.834, 0.5502], ["Ga", 0.0005, 0.3337, 0.55], ["N", 0.0, 0.5, 0.5367], ["N", 0.1667, 0.8333, 0.5367], ["N", 0.0, 0.0, 0.5367], ["N", 0.1667, 0.3333, 0.5367], ["N", 0.3333, 0.6667, 0.5367], ["N", 0.3333, 0.1667, 0.5367], ["N", 0.5, 0.5, 0.5367], ["N", 0.6667, 0.8333, 0.5367], ["N", 0.5, 0.0, 0.5367], ["N", 0.6667, 0.3333, 0.5367], ["N", 0.8333, 0.6667, 0.5367], ["N", 0.8333, 0.1667, 0.5367], ["Ga", 0.0, 0.5, 0.4944], ["Ga", 0.1667, 0.8333, 0.4944], ["Ga", 0.0, 0.0, 0.4944], ["Ga", 0.1667, 0.3333, 0.4944], ["Ga", 0.3333, 0.6667, 0.4944], ["Ga", 0.3333, 0.1667, 0.4944], ["Ga", 0.5, 0.5, 0.4944], ["Ga", 0.6667, 0.8333, 0.4944], ["Ga", 0.5, 0.0, 0.4944], ["Ga", 0.6667, 0.3333, 0.4944], ["Ga", 0.8333, 0.6667, 0.4944], ["Ga", 0.8333, 0.1667, 0.4944], ["N", 0.1667, 0.6667, 0.4805], ["N", 0.3333, 1.0, 0.4805], ["N", 0.1667, 0.1667, 0.4805], ["N", 0.3333, 0.5, 0.4805], ["N", 0.5, 0.8333, 0.4805], ["N", 0.5, 0.3333, 0.4805], ["N", 0.6667, 0.6667, 0.4805], ["N", 0.8333, 1.0, 0.4805], ["N", 0.6667, 0.1667, 0.4805], ["N", 0.8333, 0.5, 0.4805], ["N", 0.0, 0.8333, 0.4805], ["N", 1.0, 0.3333, 0.4805], ["Ga", 0.1667, 0.6667, 0.4382], ["Ga", 0.3333, 1.0, 0.4382], ["Ga", 0.1667, 0.1667, 0.4382], ["Ga", 0.3333, 0.5, 0.4382], ["Ga", 0.5, 0.8333, 0.4382], ["Ga", 0.5, 0.3333, 0.4382], ["Ga", 0.6667, 0.6667, 0.4382], ["Ga", 0.8333, 1.0, 0.4382], ["Ga", 0.6667, 0.1667, 0.4382], ["Ga", 0.8333, 0.5, 0.4382], ["Ga", 0.0, 0.8333, 0.4382], ["Ga", 1.0, 0.3333, 0.4382], ["N", 0.0, 0.5, 0.4244], ["N", 0.1667, 0.8333, 0.4244], ["N", 0.0, 0.0, 0.4244], ["N", 0.1667, 0.3333, 0.4244], ["N", 0.3333, 0.6667, 0.4244], ["N", 0.3333, 0.1667, 0.4244], ["N", 0.5, 0.5, 0.4244], ["N", 0.6667, 0.8333, 0.4244], ["N", 0.5, 0.0, 0.4244], ["N", 0.6667, 0.3333, 0.4244], ["N", 0.8333, 0.6667, 0.4244], ["N", 0.8333, 0.1667, 0.4244], ["Ga", 0.0, 0.5, 0.3821], ["Ga", 0.1667, 0.8333, 0.3821], ["Ga", 0.0, 0.0, 0.3821], ["Ga", 0.1667, 0.3333, 0.3821], ["Ga", 0.3333, 0.6667, 0.3821], ["Ga", 0.3333, 0.1667, 0.3821], ["Ga", 0.5, 0.5, 0.3821], ["Ga", 0.6667, 0.8333, 0.3821], ["Ga", 0.5, 0.0, 0.3821], ["Ga", 0.6667, 0.3333, 0.3821], ["Ga", 0.8333, 0.6667, 0.3821], ["Ga", 0.8333, 0.1667, 0.3821], ["N", 0.1667, 0.6667, 0.3682], ["N", 0.3333, 1.0, 0.3682], ["N", 0.1667, 0.1667, 0.3682], ["N", 0.3333, 0.5, 0.3682], ["N", 0.5, 0.8333, 0.3682], ["N", 0.5, 0.3333, 0.3682], ["N", 0.6667, 0.6667, 0.3682], ["N", 0.8333, 1.0, 0.3682], ["N", 0.6667, 0.1667, 0.3682], ["N", 0.8333, 0.5, 0.3682], ["N", 0.0, 0.8333, 0.3682], ["N", 1.0, 0.3333, 0.3682], ["H", 0.3333, 1.0, 0.3462], ["H", 0.1667, 0.1667, 0.3462], ["H", 0.3333, 0.5, 0.3462], ["H", 0.5, 0.8333, 0.3462], ["H", 0.6667, 0.6667, 0.3462], ["H", 0.6667, 0.1667, 0.3462], ["H", 0.8333, 0.5, 0.3462], ["H", 0.0, 0.8333, 0.3462], ["H", 1.0, 0.3333, 0.3462], ["Ga", 0.9939, 0.4954, 0.9961], ["Ga", 0.161, 0.8293, 0.0059], ["Ga", 0.9982, 0.0037, 0.9983], ["Ga", 0.1634, 0.3355, 0.9992], ["Ga", 0.3323, 0.6638, 0.9984], ["Ga", 0.3283, 0.1693, 0.9992], ["Ga", 0.4953, 0.4965, 0.0004], ["Ga", 0.668, 0.8326, 0.0006], ["Ga", 0.5017, 0.0005, 0.0063], ["Ga", 0.6644, 0.3336, 0.9982], ["Ga", 0.8302, 0.6645, 0.9989], ["Ga", 0.8306, 0.1657, 0.9977], ["N", 0.163, 0.663, 0.0126], ["N", 0.3309, 0.0, 0.0125], ["N", 0.1634, 0.1682, 0.0141], ["N", 0.3311, 0.5, 0.0145], ["N", 0.4975, 0.8316, 0.014], ["N", 0.4973, 0.3304, 0.0136], ["N", 0.6637, 0.6627, 0.0138], ["N", 0.832, 0.001, 0.014], ["N", 0.6658, 0.1676, 0.0142], ["N", 0.8332, 0.4998, 0.0131], ["N", 0.9978, 0.8355, 0.0136], ["N", 0.9963, 0.3326, 0.0128], ["Ga", 0.1656, 0.6633, 0.0558], ["Ga", 0.3331, 0.0017, 0.057], ["Ga", 0.1654, 0.1673, 0.0557], ["Ga", 0.3329, 0.4992, 0.056], ["Ga", 0.4999, 0.8313, 0.0565], ["Ga", 0.5005, 0.3336, 0.0556], ["Ga", 0.6662, 0.6654, 0.0558], ["Ga", 0.8337, 0.0012, 0.0556], ["Ga", 0.6694, 0.1693, 0.0564], ["Ga", 0.834, 0.5, 0.0551], ["Ga", 0.9974, 0.8339, 0.0563], ["Ga", 0.9996, 0.3331, 0.055], ["N", 0.0, 0.5, 0.07], ["N", 0.1667, 0.8333, 0.07], ["N", 0.0, 0.0, 0.07], ["N", 0.1667, 0.3333, 0.07], ["N", 0.3333, 0.6667, 0.07], ["N", 0.3333, 0.1667, 0.07], ["N", 0.5, 0.5, 0.07], ["N", 0.6667, 0.8333, 0.07], ["N", 0.5, 0.0, 0.07], ["N", 0.6667, 0.3333, 0.07], ["N", 0.8333, 0.6667, 0.07], ["N", 0.8333, 0.1667, 0.07], ["Ga", 0.0, 0.5, 0.1123], ["Ga", 0.1667, 0.8333, 0.1123], ["Ga", 0.0, 0.0, 0.1123], ["Ga", 0.1667, 0.3333, 0.1123], ["Ga", 0.3333, 0.6667, 0.1123], ["Ga", 0.3333, 0.1667, 0.1123], ["Ga", 0.5, 0.5, 0.1123], ["Ga", 0.6667, 0.8333, 0.1123], ["Ga", 0.5, 0.0, 0.1123], ["Ga", 0.6667, 0.3333, 0.1123], ["Ga", 0.8333, 0.6667, 0.1123], ["Ga", 0.8333, 0.1667, 0.1123], ["N", 0.1667, 0.6667, 0.1262], ["N", 0.3333, 1.0, 0.1262], ["N", 0.1667, 0.1667, 0.1262], ["N", 0.3333, 0.5, 0.1262], ["N", 0.5, 0.8333, 0.1262], ["N", 0.5, 0.3333, 0.1262], ["N", 0.6667, 0.6667, 0.1262], ["N", 0.8333, 1.0, 0.1262], ["N", 0.6667, 0.1667, 0.1262], ["N", 0.8333, 0.5, 0.1262], ["N", 0.0, 0.8333, 0.1262], ["N", 1.0, 0.3333, 0.1262], ["Ga", 0.1667, 0.6667, 0.1685], ["Ga", 0.3333, 1.0, 0.1685], ["Ga", 0.1667, 0.1667, 0.1685], ["Ga", 0.3333, 0.5, 0.1685], ["Ga", 0.5, 0.8333, 0.1685], ["Ga", 0.5, 0.3333, 0.1685], ["Ga", 0.6667, 0.6667, 0.1685], ["Ga", 0.8333, 1.0, 0.1685], ["Ga", 0.6667, 0.1667, 0.1685], ["Ga", 0.8333, 0.5, 0.1685], ["Ga", 0.0, 0.8333, 0.1685], ["Ga", 1.0, 0.3333, 0.1685], ["N", 0.0, 0.5, 0.1823], ["N", 0.1667, 0.8333, 0.1823], ["N", 0.0, 0.0, 0.1823], ["N", 0.1667, 0.3333, 0.1823], ["N", 0.3333, 0.6667, 0.1823], ["N", 0.3333, 0.1667, 0.1823], ["N", 0.5, 0.5, 0.1823], ["N", 0.6667, 0.8333, 0.1823], ["N", 0.5, 0.0, 0.1823], ["N", 0.6667, 0.3333, 0.1823], ["N", 0.8333, 0.6667, 0.1823], ["N", 0.8333, 0.1667, 0.1823], ["Ga", 0.0, 0.5, 0.2246], ["Ga", 0.1667, 0.8333, 0.2246], ["Ga", 0.0, 0.0, 0.2246], ["Ga", 0.1667, 0.3333, 0.2246], ["Ga", 0.3333, 0.6667, 0.2246], ["Ga", 0.3333, 0.1667, 0.2246], ["Ga", 0.5, 0.5, 0.2246], ["Ga", 0.6667, 0.8333, 0.2246], ["Ga", 0.5, 0.0, 0.2246], ["Ga", 0.6667, 0.3333, 0.2246], ["Ga", 0.8333, 0.6667, 0.2246], ["Ga", 0.8333, 0.1667, 0.2246], ["N", 0.1667, 0.6667, 0.2385], ["N", 0.3333, 1.0, 0.2385], ["N", 0.1667, 0.1667, 0.2385], ["N", 0.3333, 0.5, 0.2385], ["N", 0.5, 0.8333, 0.2385], ["N", 0.5, 0.3333, 0.2385], ["N", 0.6667, 0.6667, 0.2385], ["N", 0.8333, 1.0, 0.2385], ["N", 0.6667, 0.1667, 0.2385], ["N", 0.8333, 0.5, 0.2385], ["N", 0.0, 0.8333, 0.2385], ["N", 1.0, 0.3333, 0.2385], ["H", 0.3333, 1.0, 0.2605], ["H", 0.1667, 0.1667, 0.2605], ["H", 0.3333, 0.5, 0.2605], ["H", 0.5, 0.8333, 0.2605], ["H", 0.6667, 0.6667, 0.2605], ["H", 0.6667, 0.1667, 0.2605], ["H", 0.8333, 0.5, 0.2605], ["H", 0.0, 0.8333, 0.2605], ["H", 1.0, 0.3333, 0.2605], ["O", 0.8545, 0.1788, 0.6456], ["Sc", 0.0639, 0.4851, 0.8484], ["O", 0.8262, 0.4506, 0.7695], ["Sc", 0.3325, 0.4836, 0.672], ["O", 0.8459, 0.179, 0.7922], ["O", 0.7728, 0.437, 0.8513], ["Sc", 0.6756, 0.1745, 0.6743], ["Sc", 0.8147, 0.9983, 0.9382], ["O", 0.4665, 0.4542, 0.7439], ["Sc", 0.4308, 0.2547, 0.727], ["Sc", 0.0795, 0.9055, 0.7342], ["O", 0.9999, 0.4812, 0.9566], ["Ge", 0.8043, 0.6676, 0.9254], ["Ge", 0.0739, 0.3685, 0.7252], ["O", 0.7805, 0.2267, 0.8962], ["O", 0.5106, 0.4378, 0.7997], ["O", 0.87, 0.8427, 0.912], ["Sc", 0.7229, 0.8235, 0.8788], ["Sc", 0.2713, 0.7051, 0.7269], ["Sc", 0.482, 0.7998, 0.782], ["O", 0.3796, 0.1843, 0.6458], ["O", 0.7023, 0.6881, 0.7482], ["O", 0.9105, 0.2542, 0.7413], ["Ge", 0.9393, 0.2115, 0.8801], ["O", 0.1032, 0.2617, 0.8531], ["Sc", 0.6582, 0.4893, 0.7707], ["O", 0.4731, 0.481, 0.9601], ["O", 0.1559, 0.9819, 0.6935], ["O", 0.682, 0.8395, 0.6475], ["Sc", 0.5134, 0.6797, 0.9357], ["O", 0.5628, 0.0341, 0.7677], ["Sc", 0.8314, 0.8359, 0.7812], ["O", 0.9901, 0.0157, 0.9594], ["Ge", 0.7128, 0.2562, 0.8618], ["O", 0.4113, 0.6115, 0.7986], ["O", 0.8595, 0.3469, 0.6878], ["O", 0.6726, 0.4937, 0.6868], ["O", 0.0013, 0.7095, 0.6935], ["O", 0.358, 0.8501, 0.6955], ["O", 0.6182, 0.1085, 0.8384], ["O", 0.5116, 0.4906, 0.6451], ["O", 0.2173, 0.086, 0.8493], ["O", 0.3395, 0.8923, 0.866], ["O", 0.6711, 0.3253, 0.9599], ["O", 0.4466, 0.7055, 0.7425], ["Sc", 0.5641, 0.6088, 0.8279], ["Sc", 0.8675, 0.5277, 0.675], ["Ge", 0.179, 0.8098, 0.8862], ["O", 0.3631, 0.0423, 0.8049], ["O", 0.9557, 0.0164, 0.8123], ["O", 0.064, 0.3989, 0.8929], ["Sc", 0.7586, 0.0446, 0.8245], ["O", 0.6866, 0.0116, 0.6899], ["Ge", 0.5177, 0.3419, 0.6664], ["O", 0.3876, 0.3467, 0.6902], ["O", 0.5097, 0.1913, 0.6918], ["O", 0.8877, 0.2801, 0.8478], ["O", 0.0266, 0.577, 0.8105], ["O", 0.5632, 0.7723, 0.8503], ["O", 0.1848, 0.3571, 0.9594], ["O", 0.045, 0.6906, 0.8634], ["Ge", 0.5428, 0.6278, 0.7309], ["Sc", 0.7442, 0.2348, 0.7639], ["O", 0.1853, 0.2441, 0.7991], ["O", 0.2628, 0.5696, 0.8544], ["Sc", 0.4028, 0.081, 0.8464], ["O", 0.8084, 0.5209, 0.9107], ["O", 0.0967, 0.543, 0.7476], ["O", 0.6693, 0.8283, 0.9617], ["O", 0.9942, 0.9829, 0.6469], ["Ge", 0.1165, 0.1366, 0.8303], ["O", 0.3014, 0.1736, 0.9601], ["Sc", 0.3311, 0.0013, 0.6733], ["O", 0.1601, 0.9271, 0.9074], ["Sc", 0.4062, 0.7441, 0.8778], ["O", 0.3001, 0.0544, 0.7446], ["O", 0.5816, 0.2891, 0.7526], ["O", 0.277, 0.2746, 0.9106], ["Sc", 0.8634, 0.0196, 0.6761], ["O", 0.4639, 0.4637, 0.8594], ["O", 0.34, 0.6635, 0.9597], ["Ge", 0.3222, 0.3322, 0.9459], ["O", 0.5273, 0.6571, 0.6937], ["O", 0.5063, 0.0013, 0.6478], ["O", 0.8609, 0.6811, 0.6455], ["O", 0.8604, 0.6836, 0.9608], ["O", 0.6803, 0.8714, 0.7949], ["Sc", 0.3399, 0.423, 0.7818], ["O", 0.8281, 0.028, 0.8642], ["Sc", 0.5105, 0.8412, 0.6719], ["Sc", 0.8815, 0.6294, 0.8364], ["O", 0.7791, 0.6568, 0.8016], ["O", 0.1654, 0.866, 0.646], ["O", 0.81, 0.1562, 0.9586], ["O", 0.1578, 0.3655, 0.6455], ["O", 0.0172, 0.7456, 0.7615], ["O", 0.3763, 0.6639, 0.6477], ["O", 0.5501, 0.2484, 0.874], ["Sc", 0.0042, 0.1667, 0.7725], ["O", 0.9734, 0.1266, 0.9098], ["O", 0.5884, 0.8381, 0.9066], ["O", 0.0219, 0.2407, 0.6923], ["O", 0.2011, 0.5083, 0.7018], ["O", 0.2244, 0.7069, 0.9073], ["O", 0.7381, 0.6616, 0.8577], ["Sc", 0.6282, 0.4648, 0.8797], ["O", 0.3117, 0.8192, 0.7646], ["O", 0.9956, 0.4848, 0.6455], ["O", 0.9742, 0.9854, 0.7529], ["O", 0.1732, 0.3284, 0.749], ["O", 0.6298, 0.6077, 0.913], ["O", 0.8611, 0.8446, 0.6901], ["Ge", 0.39, 0.0056, 0.7705], ["Sc", 0.1774, 0.5366, 0.9303], ["Sc", 0.816, 0.3537, 0.9339], ["O", 0.6664, 0.3348, 0.6461], ["Ge", 0.0177, 0.851, 0.6696], ["O", 0.3536, 0.5625, 0.9081], ["Sc", 0.2802, 0.4125, 0.877], ["Ge", 0.0009, 0.5853, 0.7731], ["Sc", 0.1055, 0.0555, 0.9219], ["Sc", 0.6957, 0.6776, 0.6692], ["Ge", 0.9936, 0.3367, 0.6637]]}, "definitions": "The barrier for holes is the channel's valence edge less the insulator's, and that for electrons is the insulator's conduction edge less the channel's. By our own rule, the glass's valence edge passes over one filled level for every 20 anions, which in oxides usually puts it 0.2 to 0.7 eV under the highest, and with nitrogen can put it further. Its conduction edge passes over up to as many empty levels that are spread over fewer than ten atoms.", "run_times": ["r²SCAN and HSE06 on the channel's crystal (4 atoms): 11 s on 16 vCPUs (Intel Xeon).", "melt, quench and vibrations of the glass with PET-MAD, 6 runs (106 atoms): 1,790 to 2,184 s each on 4 vCPUs (AMD EPYC).", "r²SCAN relaxation of the glass in the DFT code, 6 runs (106 atoms): 248 to 671 s each on 16 vCPUs (AMD EPYC, Intel Xeon).", "levels of the glass in the DFT code, once with HSE06 and twice with dielectric-dependent PBE0, 6 runs (106 atoms): 254 to 544 s each on 16 vCPUs (AMD EPYC, Intel Xeon).", "melt and quench of the insulator on the channel with PET-MAD, 10 runs (291 atoms): 584 to 1,786 s each on 16 vCPUs (AMD EPYC, Intel Xeon).", "r²SCAN relaxation of the stack in the DFT code, 10 runs (381 atoms): 307 to 1,155 s each on 16 vCPUs (AMD EPYC, Intel Xeon)."]}